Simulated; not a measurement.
{"formula": "Li3Y2MnS6", "space_group": "P-1", "property": "magnetic ground state among collinear orders", "method": {"name": "r²SCAN", "program": "dft", "known_error": "On insulators without a U in our tests, it told rightly whether a magnet has a net moment or is an antiferromagnet in 124 of 135, missed measured ordered moments by 0.4 μB on average, and gave an order to 9 of 22 that really have none. Its competing phases and elements may have used any of our builds. Put on one zero, their energies agreed within 0.13 meV per atom in nine of ten, but about one magnetic run in fifty ended in another state."}, "notes": ["The moments are spins alone, and a site's is that within a sphere whose radius is about 0.4 of its atom's shortest bond.", "A label such as S3 counts that element's sites, in the structure's order."], "caution": "Some of these results are doubtful; see the notes after them.", "structure": {"cell": {"a": 6.5, "b": 6.555, "c": 6.568, "alpha": 60.6, "beta": 80.46, "gamma": 70.89}, "sites": [["Li", "1a", 0, 0, 0], ["Li", "2i", 0.0138, 0.3216, 0.3141], ["Y", "2i", 0.4983, 0.8349, 0.338], ["Mn", "1e", 0.5, 0.5, 0], ["S", "2i", 0.2378, 0.9216, 0.6684], ["S", "2i", 0.2646, 0.5795, 0.2965], ["S", "2i", 0.2677, 0.2771, 0.9941]], "relaxed_in": "r²SCAN", "starting_structure": "a calculated one from the Alexandria database"}, "values": {"magnetic_order": "ferromagnetic", "kind_of_order_is_decided_in_this_method": true, "net_moment_μB_per_formula_unit": 4.0, "magnetisation_T": 0.2, "site_moments_μB": {"Mn": 3.77, "S3": -0.03, "S2": -0.04, "S1": 0.04}, "list_of_orders_from_another_structure_or_filling": [{"order": "parallel spins", "energy_meV_per_magnetic_atom": 0}, {"order": "spins opposed in all of the Mn–Mn pairs at 6.47 Å, none at 6.55 Å and all at 6.58 Å", "energy_meV_per_magnetic_atom": 4.1}, {"order": "spins opposed in all of the Mn–Mn pairs at 6.47 Å, half at 6.55 Å and 3/4 at 6.58 Å", "energy_meV_per_magnetic_atom": 5.8}, {"order": "spins opposed in none of the Mn–Mn pairs at 6.47 Å, all at 6.55 Å and half at 6.58 Å", "energy_meV_per_magnetic_atom": 7.0}]}, "ground_state": {"method": "r²SCAN", "program": "dft", "energy_above_hull_meV_per_atom": 41}, "notes_on_the_results": {"notes": ["By their coarse meshes of k-points, the list's energies can be several meV off.", "The runs in the list of orders had another structure, spin state or filling of the orbitals than the ground state, so their energies don't measure the coupling of its spins.", "The crystal's relaxation began in space group C2/m with 12 atoms in the primitive cell, and didn't keep that symmetry.", "This is the lowest state found from seven collinear starts. The list's distances and energies, per Mn, are from rougher runs with fewer k-points, on the structure to which parallel spins first relaxed. With the two compared states relaxed and with the full k-points, the best other state (spins opposed in all of the pairs at 6.47 Å, half at 6.55 Å and 3/4 at 6.58 Å) lies 2.0 meV per Mn higher. The best other state turns over less often than the simplest orders do, as with two layers up and two down, or unevenly, as with one spin in four. Against parallel spins, the lowest of the simplest lies at +7.0 meV per Mn in the rougher runs. The list leaves out further states, from +8.5 up. In the list, the states at 0, +4.1 and +5.8 are metals.", "Parallel spins gain 59 meV per Mn by a distortion that changes the crystal's symmetry, to which an opposed order led, and the comparison allows for that.", "Without a U, the gap in r²SCAN of a compound with moments on an open d shell can be several times too narrow."]}}